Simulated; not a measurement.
{"formula": "Co2TiSn", "space_group": "Fm-3m", "property": "phonon spectrum", "method": {"name": "harmonic phonons by finite displacements in r²SCAN", "program": "The DFT code for the forces and phonopy 4.13 for the interpolation, with our own scripts for the force constants and sums", "known_error": "In our tests on crystals that r²SCAN makes magnetic metals, the highest optical frequency at Γ, without any longitudinal shift, was typically 4% from the measured one and at worst 19% (12 crystals), but it gave a stable ferromagnet (hcp Co) a large imaginary mode in two programs."}, "notes": ["The force constants are from frozen waves at 6 distinct wavevectors, on a superlattice that is at least 12 Å across.", "The electrons are smeared by 0.15 eV, which weakens any anomaly that comes from the Fermi surface.", "The sums over the modes are given whether or not the crystal survives to each temperature, and leave out anharmonicity, thermal expansion, the electrons' part and the spins' part.", "The k-points can move a metal's low modes far: in our tests a denser mesh raised one by half in one metal, and made a large imaginary one real in another.", "The spectrum is that of this magnetic state, and weak moments that the real metal lacks could hide an instability.", "An instability that the Fermi surface causes between the calculated wavevectors could be missed, as could a weak one to a uniform strain.", "The Debye temperature is that of a Debye spectrum with the same mean frequency, and can lie far from the usual one, which rests on the sound waves.", "The dispersion's lines are in the reciprocal axes of the conventional cell, and run from Γ up to the wave that doubles the primitive cell. A point with * is interpolated, which is least sure for the lowest branches, and can make a real mode imaginary.", "The values leave out spin–orbit coupling.", "The remaining notes are on the crystal's structure and ground state.", "r²SCAN can give a metal moments that are too large, or that the real one lacks, and can choose the wrong order."], "values": {"has_imaginary_modes": false, "highest_frequency_cm-1": 284, "optical_frequencies_at_gamma_cm-1": [211, 211, 211, 217, 217, 217, 232, 232, 232], "frequencies_at_zone_boundary_cm-1": {"X": [107, 107, 145, 189, 189, 200, 205, 205, 218, 268, 268, 281], "L": [112, 112, 164, 164, 166, 200, 228, 235, 235, 237, 237, 266]}, "dispersion_cm-1": {"(ζ, 0, 0)": {"ζ = 0": [0, 0, 0, 211, 211, 211, 217, 217, 217, 232, 232, 232], "ζ = 1/4*": [49, 49, 76, 192, 192, 210, 214, 226, 226, 239, 239, 245], "ζ = 1/2": [90, 90, 132, 172, 172, 199, 208, 226, 226, 253, 253, 273], "ζ = 3/4*": [107, 107, 150, 174, 174, 203, 203, 217, 217, 264, 264, 284], "ζ = 1": [107, 107, 145, 189, 189, 200, 205, 205, 218, 268, 268, 281]}, "(ζ, ζ, 0)": {"ζ = 0": [0, 0, 0, 211, 211, 211, 217, 217, 217, 232, 232, 232], "ζ = 1/4*": [57, 68, 108, 182, 187, 207, 217, 227, 232, 236, 244, 252], "ζ = 1/2": [92, 113, 137, 186, 198, 203, 207, 215, 226, 244, 262, 262], "ζ = 3/4*": [106, 127, 136, 191, 194, 194, 198, 203, 232, 258, 264, 276], "ζ = 1": [107, 107, 145, 189, 189, 200, 205, 205, 218, 268, 268, 281]}, "(ζ, ζ, ζ)": {"ζ = 0": [0, 0, 0, 211, 211, 211, 217, 217, 217, 232, 232, 232], "ζ = 1/8*": [40, 40, 70, 193, 202, 202, 223, 223, 229, 234, 234, 242], "ζ = 1/4*": [74, 74, 127, 185, 188, 188, 230, 230, 231, 236, 236, 258], "ζ = 3/8*": [100, 100, 155, 173, 173, 201, 223, 234, 234, 237, 237, 266], "ζ = 1/2": [112, 112, 164, 164, 166, 200, 228, 235, 235, 237, 237, 266]}}, "density_of_states": {"bin_width_cm-1": 20, "percent_of_modes": [0, 0, 1, 1, 3, 10, 6, 4, 6, 16, 16, 14, 12, 11, 1]}, "mean_frequency_cm-1": 195, "mean_frequency_by_element_cm-1": {"Co": 191, "Ti": 235, "Sn": 162}, "debye_temperature_of_the_mean_frequency_K": 374, "widest_gap_cm-1": 0, "zero_point_energy_meV_per_atom": 36.3, "vibrational_free_energy_meV_per_atom": {"50 K": 36, "100 K": 34, "200 K": 19, "298 K": -6, "600 K": -124, "1000 K": -341}, "vibrational_entropy_J_per_K_mol_atoms": {"50 K": 1.5, "100 K": 7.5, "200 K": 19.8, "298 K": 28.7, "600 K": 45.4, "1000 K": 58.0}, "isochoric_heat_capacity_J_per_K_mol_atoms": {"50 K": 4.3, "100 K": 13.6, "200 K": 21.1, "298 K": 23.1, "600 K": 24.5, "1000 K": 24.8}, "isochoric_specific_heat_at_298_K_J_per_g_K": 0.324, "mean_on_site_force_constant_N_per_m": {"Co": 133, "Ti": 161, "Sn": 210}, "rms_displacement_along_one_axis_at_298_K_Å": {"Co": 0.069, "Ti": 0.063, "Sn": 0.062}, "rms_displacement_along_one_axis_at_0_K_Å": {"Co": 0.04, "Ti": 0.04, "Sn": 0.032}}, "structure": {"cell": {"a": 6.056}, "sites": [["Co", "8c", 0.25, 0.25, 0.25], ["Ti", "4a", 0, 0, 0], ["Sn", "4b", 0.5, 0.5, 0.5]], "relaxed_in": "r²SCAN", "starting_structure": "a measured one from the Crystallography Open Database"}, "ground_state": {"method": "r²SCAN", "program": "dft", "energy_above_hull_meV_per_atom": 0, "magnetic_order": "ferromagnetic"}, "notes_on_the_results": {"notes": ["The zone's boundary is listed only where a wave doubles the cell. The softest mode there has 62% of its kinetic energy on Sn and 37% on Co, and moves the atoms mostly across the wavevector. Sn moves furthest.", "The spectrum has no gap wider than 6 cm⁻¹.", "The forces are those of its calculated ferromagnetic order at 0 K."]}, "run_times": {"this_property": ["r²SCAN single point (4 atoms, 3,456 k-points, spin-polarised): 14 s on 4 vCPUs (AMD EPYC).", "r²SCAN single point, 11 runs (spin-polarised): from 82 s (8 atoms, 1,728 k-points) to 7.4 min (16 atoms, 864 k-points) on 16 vCPUs, summing to 32 min.", "phonopy, phonon spectrum and thermal properties from given force constants (4 atoms): 2 s on 4 vCPUs (AMD EPYC).", "phonopy, phonon density of states from given force constants (4 atoms): 2 s on 4 vCPUs (Intel Xeon).", "phonopy, phonon dispersion from given force constants (4 atoms): 1 s on 4 vCPUs (Intel Xeon).", "Together these used 8.6 vCPU-hours."]}}